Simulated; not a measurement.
{"formula": "MgHfNi2", "space_group": "P4/mmm", "property": "orbital make-up of the electronic states", "method": {"name": "r²SCAN, with Löwdin's projections of the states", "program": "our DFT code", "known_error": "In our tests on 61 crystals, our DFT code and VASP agreed within 0.05 eV on a centre and 1 point on a share nine times in ten, but another choice of orbitals often changes a share by 10 to 60% of itself, and typically moves a centre by 0.1 eV, or by 0.3 for an early metal's d and 0.7 for a metal's p."}, "notes": ["Our DFT code projects the states on free atoms' orbitals, made orthogonal by Löwdin's method, and our own script averages over energy, so counts and shares are approximate.", "A shell's centre is the mean energy of the middle 80% of its filled states, over all its element's atoms, and its marks are the means around their 10% and 90% points. Its count includes its share of the bonds, so a formally empty shell has one too.", "Energies are from the Fermi level, and states are counted down to −12 eV, or −17 for Hf 5d. A shell may have gaps between its marks, so its centre is a mean and needn't be a level. Weight in a distant band can pull a mark far out, and the centre too.", "Densities of states are of both spins, and are converged to about 5%, except beside narrow peaks and in dips. Those at the Fermi level are averaged over about 0.1 eV, so beside a steep edge they take in its tail.", "The rest of the states lies in shells that aren't named, such as most elements' outer s, or in no orbital, as between the atoms. Most metals' empty p shells aren't projected on, so their neighbours' counts and shares take in part of that weight.", "These states are calculated without spin–orbit coupling, which would split Hf 5d."], "structure": {"cell": {"a": 3.128, "c": 6.214}, "sites": [["Mg", "1a", 0, 0, 0], ["Hf", "1b", 0, 0, 0.5], ["Ni", "2h", 0.5, 0.5, 0.2657]], "relaxed_in": "r²SCAN", "starting_structure": "a calculated one from the Alexandria database"}, "values": {"filled_shells": {"Hf 5d": {"electrons_per_atom": 3.3, "centre_eV": -2.87, "lower_mark_eV": -4.5, "upper_mark_eV": -0.7}, "Ni 3d": {"electrons_per_atom": 8.9, "centre_eV": -2.11, "lower_mark_eV": -3.2, "upper_mark_eV": -1.2}}, "states_at_the_fermi_level_per_eV_per_atom": 0.61, "mean_states_per_eV_per_atom_in_ranges_from_the_fermi_level": {"−1.5 to 0 eV": 0.64, "−0.3 to 0 eV": 0.61, "0 to 0.3 eV": 0.6, "0 to 1.5 eV": 0.58}, "shares_at_the_fermi_level_percent": {"Ni 3d": 42, "Hf 5d": 27, "the rest": 31}, "states_at_the_fermi_level_per_eV_per_atom_of_its_element": {"Hf 5d": 0.65, "Ni 3d": 0.5}}, "ground_state": {"method": "r²SCAN", "program": "our DFT code", "energy_above_hull_meV_per_atom": 68, "magnetic_order": "none"}, "notes_on_the_results": {"notes": ["Within 1.5 eV of the Fermi level the density of states, per eV and atom and averaged over about 0.1 eV, is highest (1.81) at the lower end of that range. Within 1.5 eV of the Fermi level it is lowest (0.35) at −0.80 eV.", "The remaining notes are on the crystal's structure and ground state.", "Another structure of this formula, one built by analogy with a form of HfNi₂Zn, in space group Fm-3m, lies 17 meV per atom below the crystal."]}, "run_times": {"this_property": ["Our DFT code, r²SCAN single point with density of states (4 atoms, 726 k-points, 4,851-point k-mesh for the density of states): 27 s on 4 vCPUs (Intel Xeon)."]}}